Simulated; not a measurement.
{"formula": "Sc2O3", "space_group": "R-3c", "property": "Seebeck coefficient against doping and temperature", "of": {"carriers": "holes"}, "method": {"name": "Boltzmann equation at a constant relaxation time, on r²SCAN's bands with spin–orbit coupling", "program": "The DFT code and BoltzTraP2 26.3.1", "known_error": "In our only tests with gaps over 1 eV in r²SCAN, on three oxides and TiCoSb, whose gaps reach 2.2 eV, it fell short of all 14 measured coefficients, typically by a third."}, "notes": ["BoltzTraP2 interpolated the bands from 204 k-points that symmetry leaves distinct, and misses further points near the edges by about 2 meV.", "Each mass is that of one parabolic band with as many holes and the same conductivity or Seebeck coefficient.", "The values without an axis are for grains of all orientations side by side.", "While one sign of carrier conducts, the coefficient depends on how the relaxation time changes with energy, and not on its length. The second set of values has scattering in proportion to the density of states, which in doped crystals missed measurements by more, nearly always falling short, and sometimes had the wrong sign.", "Doping only moves the Fermi level in the static crystal's bands, which is crude at 10²¹ per cm³. Phonon drag and polarons are left out, and whether the crystal can be so doped or so heated isn't calculated.", "The remaining notes are on the crystal's structure and ground state.", "The gap in r²SCAN is typically 20 to 30% too narrow, by our tests."], "caution": "Some of these results are doubtful; see the notes after them.", "values": {"net_doping_per_cm3": [1e+18, 1e+19, 1e+20, 1e+21], "seebeck_coefficient_microvolt_per_K": {"300 K": [824, 626, 429, 240], "600 K": [898, 699, 501, 304], "900 K": [924, 726, 528, 329]}, "seebeck_coefficient_with_scattering_by_density_of_states_microvolt_per_K": {"300 K": [696, 499, 307, 156], "600 K": [843, 645, 448, 259], "900 K": [901, 703, 505, 309]}, "seebeck_coefficient_by_axis_microvolt_per_K": {"a": {"300 K": [822, 624, 426, 237], "600 K": [900, 702, 503, 306], "900 K": [928, 730, 531, 332]}, "c": {"300 K": [826, 628, 431, 242], "600 K": [895, 697, 499, 301], "900 K": [921, 722, 524, 325]}}, "conductivity_over_relaxation_time_1e18_per_ohm_m_s": {"300 K": [0.0051, 0.051, 0.51, 5.0], "600 K": [0.0044, 0.044, 0.44, 4.4], "900 K": [0.0039, 0.039, 0.39, 3.8]}, "conductivity_over_relaxation_time_by_axis_1e18_per_ohm_m_s": {"a": {"300 K": [0.004, 0.04, 0.4, 3.9], "600 K": [0.0035, 0.035, 0.35, 3.5], "900 K": [0.0031, 0.031, 0.31, 3.0]}, "c": {"300 K": [0.0074, 0.074, 0.73, 7.1], "600 K": [0.0064, 0.064, 0.63, 6.3], "900 K": [0.0054, 0.054, 0.54, 5.3]}}, "fermi_level_below_the_valence_band_top_eV": {"300 K": [-0.17, -0.11, -0.05, 0.02], "600 K": [-0.41, -0.29, -0.17, -0.05], "900 K": [-0.67, -0.49, -0.31, -0.13]}, "conductivity_mass_in_electron_masses": {"300 K": [5.5, 5.5, 5.5, 5.7], "600 K": [6.3, 6.3, 6.3, 6.4], "900 K": [7.3, 7.3, 7.3, 7.4]}, "seebeck_mass_in_electron_masses": {"300 K": [13, 13, 13, 13], "600 K": [11, 11, 11, 11], "900 K": [9.4, 9.4, 9.4, 9.2]}, "highest_power_factor_over_relaxation_time_1e10_W_per_m_K2_s": {"300 K": 28, "600 K": 40, "900 K": 41}, "doping_at_that_power_factor_per_cm3": {"300 K": 1e+21, "600 K": 1e+21, "900 K": 1e+21}, "seebeck_coefficient_at_that_power_factor_microvolt_per_K": {"300 K": 240, "600 K": 304, "900 K": 329}, "gap_of_these_bands_eV": 4.75}, "structure": {"cell": {"a": 5.333, "c": 14.222}, "sites": [["Sc", "12c", 0, 0, 0.1441], ["O", "18e", 0.2992, 0, 0.25]], "relaxed_in": "r²SCAN", "starting_structure": "a calculated one from the Materials Project"}, "ground_state": {"method": "r²SCAN", "program": "dft", "energy_above_hull_meV_per_atom": 37, "magnetic_order": "none"}, "notes_on_the_results": {"notes": ["The holes are so heavy that they may hop rather than move in bands, which the calculation assumes.", "The bands have a gap of 4.75 eV, against a gap of 4.75 eV without spin–orbit coupling.", "Within 0.3 eV of their top, the valence bands have maxima at Γ (one valley), at the zone-boundary point k = (0.5, 0, 0.5) (3 valleys, 0.07 eV lower), at Γ (one valley, 0.07 eV lower) and at Γ (one valley, 0.10 eV lower). Here k is in the reciprocal axes of the conventional cell. Valleys with a barrier of under 15 meV between them count as one.", "The highest power factor is sought among the dopings of 10¹⁷ to 10²¹ per cm³ that give the coefficient the carriers' own sign, and leave the Fermi level within 0.5 eV of the gap. At 300, 600 and 900 K it is still rising at one of those limits.", "The remaining notes are on the crystal's structure and ground state.", "The crystal lies 37 meV per atom above another structure of this formula, a measured one (COD 4501808) in space group Ia-3."]}, "run_times": {"this_property": ["r²SCAN+SOC single point with band energies, 2 runs (10 atoms, 108 k-points): 6 s (bands at 44 k-points) and 17 s (bands at 200 k-points) on 16 vCPUs (AMD EPYC).", "BoltzTraP2, band interpolation and Boltzmann transport (10 atoms, 13 bands, 204 irreducible k-points): 7 s on 4 vCPUs (AMD EPYC).", "BoltzTraP2, band interpolation and search for valleys (10 atoms, 13 bands, 204 irreducible k-points): 2 s on 4 vCPUs (AMD EPYC).", "Together these used 6.7 vCPU-minutes."]}}